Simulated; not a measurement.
{"formula": "Ag5Au4Zn2", "space_group": "P2/m", "property": "orbital make-up of the electronic states", "method": {"name": "r²SCAN, with Löwdin's projections of the states", "program": "our DFT code", "known_error": "In our tests on 61 crystals, our DFT code and VASP agreed within 0.05 eV on a centre and 1 point on a share nine times in ten, but another choice of orbitals often changes a share by 10 to 60% of itself, and typically moves a centre by 0.1 eV, or by 0.3 for an early metal's d and 0.7 for a metal's p."}, "notes": ["Our DFT code projects the states on free atoms' orbitals, made orthogonal by Löwdin's method, and our own script averages over energy, so counts and shares are approximate.", "A shell's centre is the mean energy of the middle 80% of its filled states, over all its element's atoms, and its marks are the means around their 10% and 90% points. Its count includes its share of the bonds, so a formally empty shell has one too.", "In our tests against measurement (in arXiv:1505.05245 and arXiv:2007.11150), r²SCAN put the d states of Zn and Cd 1.6 to 3.2 eV too high.", "Energies are from the Fermi level, and states are counted down to −12 eV, or −17 for Zn 3d. A shell may have gaps between its marks, so its centre is a mean and needn't be a level. Weight in a distant band can pull a mark far out, and the centre too.", "Densities of states are of both spins, and are converged to about 5%, except beside narrow peaks and in dips. Those at the Fermi level are averaged over about 0.1 eV, so beside a steep edge they take in its tail.", "These states are calculated without spin–orbit coupling, which would split Au 5d."], "caution": "Some of these results are doubtful; see the notes after them.", "values": {"filled_shells": {"Ag 4d": {"electrons_per_atom": 9.9, "centre_eV": -4.6, "lower_mark_eV": -6.0, "upper_mark_eV": -3.2}, "Au 5d": {"electrons_per_atom": 9.8, "centre_eV": -4.71, "lower_mark_eV": -6.5, "upper_mark_eV": -3.1}, "Zn 3d": {"electrons_per_atom": 10.0, "centre_eV": -7.86, "lower_mark_eV": -8.3, "upper_mark_eV": -6.7}}, "states_at_the_fermi_level_per_eV_per_atom": 0.26, "mean_states_per_eV_per_atom_in_ranges_from_the_fermi_level": {"−1.5 to 0 eV": 0.26, "−0.3 to 0 eV": 0.28, "0 to 0.3 eV": 0.26, "0 to 1.5 eV": 0.25}, "shares_at_the_fermi_level_percent": {"Au 5d": 10, "Ag 4d": 7, "the rest": 83}, "states_at_the_fermi_level_per_eV_per_atom_of_its_element": {"Ag 4d": 0.037, "Au 5d": 0.068, "Zn 3d": 0.005}}, "structure": {"cell": {"a": 7.267, "b": 2.899, "c": 8.973, "beta": 94.68}, "sites": [["Ag", "1a", 0, 0, 0], ["Ag", "2m", 0.0414, 0, 0.3243], ["Ag", "2m", 0.3318, 0, 0.8558], ["Au", "2n", 0.2637, 0.5, 0.5714], ["Au", "2n", 0.305, 0.5, 0.1314], ["Zn", "2m", 0.4228, 0, 0.3628]], "relaxed_in": "r²SCAN", "starting_structure": "a calculated one from the Alexandria database"}, "ground_state": {"method": "r²SCAN", "program": "our DFT code", "energy_above_hull_meV_per_atom": 30, "magnetic_order": "none"}, "notes_on_the_results": {"notes": ["Within 1.5 eV of the Fermi level the density of states, per eV and atom and averaged over about 0.1 eV, is highest (0.32) at −0.25 eV. Within 1.5 eV of the Fermi level it is lowest (0.21) at the upper end of that range.", "The rest of the states lies in shells that aren't named, such as most elements' outer s, or in no orbital, as between the atoms. At the Fermi level it is so large that the named shells are a poor description. Most metals' empty p shells aren't projected on, so their neighbours' counts and shares take in part of that weight."]}, "run_times": {"this_property": ["Our DFT code, r²SCAN single point with density of states (11 atoms, 240 k-points, 1,656-point k-mesh for the density of states): 50 s on 16 vCPUs (AMD EPYC)."]}}